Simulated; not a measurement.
{"formula": "ScIrGa2", "space_group": "Cmcm", "property": "orbital make-up of the electronic states", "method": {"name": "r²SCAN, with Löwdin's projections of the states", "program": "our DFT code", "known_error": "In our tests on 61 crystals, our DFT code and VASP agreed within 0.05 eV on a centre and 1 point on a share nine times in ten, but another choice of orbitals often changes a share by 10 to 60% of itself, and typically moves a centre by 0.1 eV, or by 0.3 for an early metal's d and 0.7 for a metal's p."}, "notes": ["Our DFT code projects the states on free atoms' orbitals, made orthogonal by Löwdin's method, and our own script averages over energy, so counts and shares are approximate.", "A shell's centre is the mean energy of the middle 80% of its filled states, over all its element's atoms, and its marks are the means around their 10% and 90% points. Its count includes its share of the bonds, so a formally empty shell has one too.", "Energies are from the Fermi level, and states are counted down to −12 eV, or −17 for Sc 3d, Ga 4s and Ga 4p. A shell may have gaps between its marks, so its centre is a mean and needn't be a level. Weight in a distant band can pull a mark far out, and the centre too.", "Densities of states are of both spins, and are converged to about 5%, except beside narrow peaks and in dips. Those at the Fermi level are averaged over about 0.1 eV, so beside a steep edge they take in its tail.", "The rest of the states lies in shells that aren't named, such as most elements' outer s, or in no orbital, as between the atoms. Most metals' empty p shells aren't projected on, so their neighbours' counts and shares take in part of that weight.", "The d shell of Sc is wide enough to take in part of the neighbours' states, so its weight in the filled states and at the Fermi level can be too high.", "These states are calculated without spin–orbit coupling, which would split Ir 5d."], "values": {"filled_shells": {"Sc 3d": {"electrons_per_atom": 1.7, "centre_eV": -2.23, "lower_mark_eV": -6.1, "upper_mark_eV": -0.2}, "Ir 5d": {"electrons_per_atom": 8.1, "centre_eV": -2.83, "lower_mark_eV": -4.8, "upper_mark_eV": -1.1}, "Ga 4s": {"electrons_per_atom": 1.1, "centre_eV": -7.03, "lower_mark_eV": -9.6, "upper_mark_eV": -2.4}, "Ga 4p": {"electrons_per_atom": 2.3, "centre_eV": -3.47, "lower_mark_eV": -7.7, "upper_mark_eV": -0.6}}, "states_at_the_fermi_level_per_eV_per_atom": 0.55, "mean_states_per_eV_per_atom_in_ranges_from_the_fermi_level": {"−1.5 to 0 eV": 0.57, "−0.3 to 0 eV": 0.57, "0 to 0.3 eV": 0.54, "0 to 1.5 eV": 0.33}, "shares_at_the_fermi_level_percent": {"Sc 3d": 36, "Ga 4p": 33, "Ir 5d": 22, "Ga 4s": 3, "the rest": 6}, "states_at_the_fermi_level_per_eV_per_atom_of_its_element": {"Sc 3d": 0.78, "Ir 5d": 0.49, "Ga 4s": 0.034, "Ga 4p": 0.36}}, "structure": {"cell": {"a": 4.201, "b": 9.621, "c": 6.615}, "sites": [["Sc", "4c", 0, 0.0826, 0.25], ["Ir", "4c", 0, 0.7969, 0.25], ["Ga", "8f", 0, 0.3667, 0.0506]], "relaxed_in": "r²SCAN", "starting_structure": "a calculated one from the Open Quantum Materials Database"}, "ground_state": {"method": "r²SCAN", "program": "our DFT code", "energy_above_hull_meV_per_atom": 27, "magnetic_order": "none"}, "notes_on_the_results": {"notes": ["Within 1.5 eV of the Fermi level the density of states, per eV and atom and averaged over about 0.1 eV, is highest (0.69) at −0.85 eV. Within 1.5 eV of the Fermi level it is lowest (0.18) at +1.10 eV."]}, "run_times": {"this_property": ["Our DFT code, r²SCAN single point with density of states (8 atoms, 486 k-points, 2,890-point k-mesh for the density of states): 25 s on 16 vCPUs (AMD EPYC)."]}}